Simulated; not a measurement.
{"formula": "HgGeTe", "space_group": "P3m1", "property": "Seebeck coefficient against doping and temperature", "of": {"carriers": "electrons"}, "method": {"name": "Boltzmann equation at a constant relaxation time, on HSE06's bands with spin–orbit coupling, as our own script fitted them to its levels and r²SCAN's", "program": "The DFT code and BoltzTraP2 26.3.1", "known_error": "In our tests on five undoped semimetals at 300 K, it had the wrong sign in two, and missed the measured coefficients by 8 to 79 μV/K, while it gave another, Fe₂VAl, a false gap of about 1 eV. In later tests with the DFT code on ScAs and WSi₂, whose bands overlap by over 1 eV, it had the right signs, and missed their small coefficients by up to 7 μV/K. Our only test on a doped crystal whose bands overlap by over 0.1 eV in r²SCAN was Cu₃SbSe₄, which is really a semiconductor, and there it missed measured coefficients by up to 370 μV/K."}, "notes": ["Each mass is that of one parabolic band with as many electrons and the same conductivity or Seebeck coefficient. Those are of the electrons alone, and count the undoped crystal's own among them.", "The values without an axis are for grains of all orientations side by side.", "While one sign of carrier conducts, the coefficient depends on how the relaxation time changes with energy, and not on its length. The second set of values has scattering in proportion to the density of states, which in doped crystals missed measurements by more, nearly always falling short, and sometimes had the wrong sign. Among undoped semimetals it had the measured sign in CoSi, NbP, NbAs, TaAs and ScAs, but on r²SCAN's bands not in Fe₂VAl.", "Doping only moves the Fermi level in the static crystal's bands, which is crude at 10²¹ per cm³. Phonon drag and polarons are left out, and whether the crystal can be so doped or so heated isn't calculated."], "caution": "Some of these results are doubtful; see the notes after them.", "structure": {"cell": {"a": 4.114, "c": 5.531}, "sites": [["Hg", "1a", 0, 0, 0], ["Ge", "1b", "1/3", "2/3", 0.316], ["Te", "1c", "2/3", "1/3", 0.5908]], "relaxed_in": "r²SCAN+rVV10", "starting_structure": "a calculated one from the Alexandria database"}, "values": {"net_doping_per_cm3": [1e+18, 1e+19, 1e+20, 1e+21], "seebeck_coefficient_microvolt_per_K": {"300 K": [-6, -6, -5, -4], "600 K": [-10, -10, -10, -9], "900 K": [-14, -14, -14, -14]}, "seebeck_coefficient_with_scattering_by_density_of_states_microvolt_per_K": {"300 K": [-5, -6, -6, -2], "600 K": [-8, -8, -8, -8], "900 K": [-11, -11, -11, -12]}, "seebeck_coefficient_by_axis_microvolt_per_K": {"a": {"300 K": [-1, -1, -1, -1], "600 K": [-2, -2, -2, -2], "900 K": [-2, -2, -2, -4]}, "c": {"300 K": [-12, -12, -12, -9], "600 K": [-23, -23, -22, -18], "900 K": [-32, -32, -31, -27]}}, "conductivity_over_relaxation_time_1e18_per_ohm_m_s": {"300 K": [310, 310, 310, 340], "600 K": [310, 310, 310, 340], "900 K": [310, 310, 310, 340]}, "conductivity_over_relaxation_time_by_axis_1e18_per_ohm_m_s": {"a": {"300 K": [280, 280, 280, 290], "600 K": [280, 280, 280, 280], "900 K": [280, 280, 280, 290]}, "c": {"300 K": [370, 370, 380, 440], "600 K": [370, 370, 380, 440], "900 K": [370, 370, 380, 440]}}, "undoped_seebeck_coefficient_microvolt_per_K": {"300 K": -6, "600 K": -10, "900 K": -14}, "undoped_seebeck_coefficient_with_scattering_by_density_of_states_microvolt_per_K": {"300 K": -5, "600 K": -8, "900 K": -11}, "undoped_seebeck_coefficient_by_axis_microvolt_per_K": {"a": {"300 K": -1, "600 K": -2, "900 K": -2}, "c": {"300 K": -12, "600 K": -23, "900 K": -32}}, "undoped_conductivity_over_relaxation_time_1e18_per_ohm_m_s": {"300 K": 310, "600 K": 310, "900 K": 310}, "undoped_conductivity_over_relaxation_time_by_axis_1e18_per_ohm_m_s": {"a": {"300 K": 280, "600 K": 280, "900 K": 280}, "c": {"300 K": 370, "600 K": 370, "900 K": 370}}, "undoped_carriers_of_each_sign_per_cm3": {"300 K": 1.4e+21, "600 K": 1.4e+21, "900 K": 1.5e+21}, "fermi_level_above_the_conduction_band_bottom_eV": {"300 K": [0.62, 0.62, 0.63, 0.74], "600 K": [0.62, 0.62, 0.63, 0.74], "900 K": [0.61, 0.62, 0.63, 0.74]}, "conductivity_mass_in_electron_masses": {"300 K": [0.2, 0.2, 0.2, 0.22], "600 K": [0.2, 0.2, 0.2, 0.22], "900 K": [0.21, 0.21, 0.21, 0.22]}, "seebeck_mass_in_electron_masses": {"300 K": [0.76, 0.75, 0.75, 0.69], "600 K": [0.73, 0.73, 0.73, 0.69], "900 K": [0.72, 0.72, 0.72, 0.69]}, "highest_power_factor_over_relaxation_time_1e10_W_per_m_K2_s": {"300 K": 0.96, "600 K": 3.1, "900 K": 6.4}, "doping_at_that_power_factor_per_cm3": {"300 K": 1e+17, "600 K": 4e+19, "900 K": 1e+21}, "seebeck_coefficient_at_that_power_factor_microvolt_per_K": {"300 K": -6, "600 K": -10, "900 K": -14}, "overlap_of_these_bands_eV": 1.29}, "ground_state": {"method": "r²SCAN+rVV10", "program": "dft", "energy_above_hull_meV_per_atom": 131, "magnetic_order": "none"}, "notes_on_the_results": {"notes": ["The bands are r²SCAN's, corrected by a fit to HSE06's own levels at 63 k-points. Near the edges the fit misses a point that is left out of it by about 3 meV, on average.", "The bands have an overlap of 1.29 eV, against an overlap of 1.16 eV in r²SCAN with spin–orbit coupling. A narrow gap or an overlap can change much with the method, and these results with it.", "Within 0.3 eV of their bottom, the conduction bands have minima at M (3 valleys). Valleys with a barrier of under 15 meV between them count as one.", "BoltzTraP2 interpolated the bands from 764 k-points that symmetry leaves distinct, and misses further points in and around the overlap by about 11 meV.", "If the real crystal has a gap, even HSE06 may leave it too narrow or closed, since the structure was relaxed without one, which can move the bonds that set it.", "The undoped crystal's own electrons and holes change the coefficient by 10 μV/K or more up to 10²¹ per cm³ at 300 K, up to 10²¹ at 600 K and up to 10²¹ at 900 K, and the second set's often at heavier doping and lower temperature too. Those values hang on the overlap, and on giving electrons and holes the same relaxation time.", "The undoped values hang on the overlap, and the coefficient above all on the assumption that electrons and holes have the same relaxation time.", "The highest power factor is sought among the dopings of 10¹⁷ to 10²¹ per cm³ that give the coefficient the carriers' own sign, and leave the Fermi level within 0.5 eV of the overlap. At 300 and 900 K it is still rising at one of those limits. At 300, 600 and 900 K its coefficient is under 100 μV/K in size, so the carriers' own conduction of heat would leave a poor thermoelectric."]}, "run_times": {"this_property": ["r²SCAN single point, 2 runs (3 atoms): 5 s (144 k-points) and 30 s (3,072 k-points) on 4 vCPUs (AMD EPYC).", "r²SCAN single point with band energies (3 atoms, 700 k-points, bands at 304 k-points): 19 s on 4 vCPUs (AMD EPYC).", "r²SCAN+SOC single point with band energies, 6 runs (3 atoms, 800 k-points): from 6 s (bands at 62 k-points) to 17 s (bands at 133 k-points) on 16 vCPUs, summing to 66 s.", "r²SCAN+SOC single point with band energies, 2 runs (3 atoms, 800 k-points): 25 s (bands at 23 k-points) and 39 s (bands at 17 k-points) on 4 vCPUs (Intel Xeon).", "Gaussian-process model of a hybrid's correction to the bands, 3 runs: 2 s each on 4 vCPUs (AMD EPYC), summing to 6 s.", "HSE06+SOC single point with band energies, 2 runs (3 atoms, 100 k-points, light settings): 46 s (bands at 20 k-points) and 52 s (bands at 26 k-points) on 16 vCPUs (AMD EPYC).", "BoltzTraP2, band interpolation and Boltzmann transport (3 atoms, 12 bands, 764 irreducible k-points): 70 s on 4 vCPUs (AMD EPYC).", "BoltzTraP2, band interpolation and search for valleys (3 atoms, 12 bands, 764 irreducible k-points): 56 s on 4 vCPUs (AMD EPYC).", "Together these used 60 vCPU-minutes."]}}